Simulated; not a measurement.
{"formula": "AlSiSe3", "space_group": "P-31m", "property": "point defect", "of": {"defect": "S on Se's site"}, "method": {"name": "r²SCAN+rVV10 supercell at one k-point, searched from several starting structures in PBEsol, corrected for its size, and set against HSE06's band edges", "program": "VASP 6.6.1, with our DFT code for the band edges and the permittivity, and pydefect 0.10.1 for the correction"}, "notes": ["Charges from +2 to −2 were calculated, in a supercell of 60 atoms whose images lie 10.9 Å apart. There, at one mean-value k-point, away from Γ, VASP relaxed 17 defect structures with PBEsol, and then, with r²SCAN+rVV10, the best at each charge that the defect held. A relaxation stops, often at its first step in the second functional, once it is predicted to gain under 4 meV more in the first or 8 meV in the second, and that gain is counted. One that runs out of steps may have up to 50 meV left. The size correction (after Kumagai and Oba) uses a static permittivity of 5.2 to 13.8 by axis.", "An electron that might trap itself beside it wasn't sought. Only the nearest neighbours are listed, so longer bonds may be left out. HSE06 often makes so wide a gap too narrow, by a few tenths of an eV or, in the widest, by over 2 eV, so levels may lie further from one edge or both than is given, and one just inside the true gap may be missed. The edges' error also passes into the formation energies of charged states, and of those with a shallow or localised carrier.", "The remaining notes are on the crystal's structure and ground state.", "The gap in r²SCAN+rVV10 is typically 20 to 30% too narrow, by our tests."], "caution": "Some of these results are doubtful; see the notes after them.", "values": {"host_band_gap_eV": 2.51, "stable_charges": [0, -2], "transition_levels": [{"charges": "0/-2", "above_valence_band_eV": 2.21, "below_conduction_band_eV": 0.3}], "formation_energy_with_fermi_level_at_valence_band_top_eV": {"0": 0.19, "-1": 2.85, "-2": 4.6}, "formation_energy_with_fermi_level_in_mid_gap_eV": 0.19, "growth_for_these_energies": {"favours_the_defect": "most", "chemical_potentials_from_elements_at_0_K_eV": {"S": -1.2, "Se": -0.76}, "in_equilibrium_with": ["solid Al₂Se₃ (structure by analogy)", "solid Al₂S₃ from the Materials Project"]}, "capture_of_a_carrier": {"charge_before": -2, "captures": "hole", "zero_phonon_line_eV": 1.75, "relaxation_energy_eV": 0.55, "mean_phonon_energy_meV": 17, "huang_rhys_factor": 31.7, "classical_barrier_to_nonradiative_capture_eV": 0.66, "emission_peak_if_radiative_eV": 1.2, "emission_width_at_300_K_eV": 0.4}}, "structure": {"cell": {"a": 6.278, "c": 6.681}, "sites": [["Al", "2c", "1/3", "2/3", 0], ["Si", "2e", 0, 0, 0.1672], ["Se", "6k", 0.3541, 0, 0.2447]], "relaxed_in": "r²SCAN+rVV10", "starting_structure": "a calculated one, made by putting other elements into a structure from the Materials Project or the Crystallography Open Database and relaxing it with the learned potential PET-OMat"}, "ground_state": {"method": "r²SCAN+rVV10", "program": "our DFT code", "energy_above_hull_meV_per_atom": 1, "magnetic_order": "none"}, "notes_on_the_results": {"notes": ["Aligned by the mean electrostatic potential, HSE06's valence-band top lies 0.29 eV below r²SCAN+rVV10's, and its conduction-band bottom 0.12 eV above r²SCAN+rVV10's, whose gap is 2.10 eV with the supercell's settings. Unless it is said below, a deep level stays put while those edges move, so its depth changes by that edge's shift.", "The level (0/−2) takes more than one electron at once (negative U), and there the charge −1 lies 0.46 eV higher.", "At a charge of 0, it has 1 Si at 2.15 Å and 2 Al at 2.49 Å, where Se had 1 Si at 2.28 Å and 2 Al at 2.61 Å. At a charge of −2, it has 1 Si at 2.29 Å and 2 Al at 2.43 Å, where Se had 1 Si at 2.28 Å and 2 Al at 2.61 Å, and 4 Si atoms have moved 0.7 to 0.9 Å off their sites.", "These energies put the crystal 1 meV per atom above its competing phases of other formulas, which is within the functional's error, so it is taken as level with them, which narrows the chemical potentials' range or fixes them.", "At a charge of −2 the defect can capture a hole from the valence-band top, which frees 1.75 eV. The atoms then move, by 6.1 amu^½ Å in mass-weighted distance, and give 0.55 eV to phonons, so the emission peaks at 1.20 eV. Of that relaxation, 0.03 eV is the correction for the cell's size, mostly for the ions' polarisation beyond it. The motion and its forces are only those within the cell. By the forces that set off that motion, the phonons' mean energy is 17 meV, and so the Huang–Rhys factor is 32. That makes the band 0.23 eV wide at half its height in the cold, and 0.40 eV at 300 K. The two states' parabolas cross 0.66 eV up, which is the classical barrier to capture without light. Any error in HSE06's gap passes into these energies. This capture is at the level (−1/−2), 1.75 eV above the valence-band top and 0.76 eV below the conduction-band bottom. That isn't among the levels above, since the state at a charge of −1 misses being stable by 0.46 eV where it comes nearest. In that state, with one unpaired electron and 83% of the atoms' spin on two Si, five Se and one S, it has 1 Si at 2.22 Å and 2 Al at 2.45 Å, where Se had 1 Si at 2.28 Å and 2 Al at 2.61 Å. Stiff modes rule the phonons' mean energy, so the Huang–Rhys factor is a lower bound. In our tests in GaN, this method's emission peaks were 0.15 to 0.9 eV too low.", "At a charge of −2 at least one starting structure didn't settle, or rearranged the whole cell, and is left out.", "With the Fermi level less than 0.21 eV below the conduction-band bottom its energy is below zero, so it would form until it had pushed the Fermi level back."], "on_the_method": {"known_error": "This sort of defect wasn't checked systematically, but donors' levels deeper than 0.1 eV were 0.4 eV from measured ones on average, and anion vacancies' 0.6 eV; formation energies were 0.5 eV off for Schottky and Frenkel pairs, nearly all in halides, and a like calculation of neutral oxygen vacancies was 0.8 eV off."}}, "run_times": {"this_property": ["Our DFT code, r²SCAN single point, 2 runs (10 atoms): 6 s (4×4×4 k-mesh) and 8 s (192 k-points) on 4 vCPUs.", "Our DFT code, r²SCAN single point with band energies, 3 runs (10 atoms, 4×4×4 k-mesh): from 7 s (bands at 36 k-points) to 23 s (bands at 54 k-points) on 4 vCPUs, summing to 46 s.", "Our DFT code, HSE06 single point with band energies (10 atoms, 4×4×4 k-mesh, bands at 3 k-points): 48 s on 16 vCPUs (AMD EPYC).", "Our DFT code, r²SCAN single point with band energies (10 atoms, 96 k-points, bands at 4 k-points): 12 s on 4 vCPUs (Intel Xeon).", "Our DFT code, r²SCAN DFPT Γ-point phonons, permittivity and Born charges with their ground state (10 atoms, 81 k-points, 375-point k-mesh for the density and further k-points of its own for the field's response): 44 s on 16 vCPUs (AMD EPYC).", "pydefect, finite-size charge corrections, 17 runs: 2 to 3 s each on 4 vCPUs, summing to 39 s.", "Its runs, timed or not, include those on the perfect crystal, and any on an element, but not those behind its hull of competing phases."]}}